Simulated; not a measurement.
{"formula": "SrZnOS", "space_group": "Pnma", "property": "Bader charges", "method": {"name": "r²SCAN, with Bader's analysis of the density", "program": "our DFT code", "known_error": "In our tests on over 100 crystals, our DFT code's and VASP's mean charges of an element differed by 0.01 e in the median, and by about 0.3 e at most, in perchlorates, where our DFT code's match a calculation with all the electrons."}, "notes": ["A Bader charge is not an oxidation state: in a salt it's usually smaller, and in an alloy it also counts how the atoms share the space.", "Our own script averages the atoms' charges, and gives any maximum of the density on a bond between two like atoms of a non-metal or metalloid to those atoms.", "The remaining notes are on the crystal's structure and ground state.", "The gap in r²SCAN is typically 20 to 30% too narrow, by our tests."], "values": {"mean_charges_e": {"Sr": 1.57, "Zn": 1.1, "O": -1.37, "S": -1.29}, "mean_basin_volumes_Å3": {"Sr": 18.3, "Zn": 12.6, "O": 16.2, "S": 30.9}}, "structure": {"cell": {"a": 5.969, "b": 3.916, "c": 13.347}, "sites": [["Sr", "4c", 0.2527, 0.25, 0.0989], ["Zn", "4c", 0.3234, 0.25, 0.8174], ["O", "4c", 0.1527, 0.25, 0.6954], ["S", "4c", 0.2549, 0.25, 0.4164]], "relaxed_in": "r²SCAN", "starting_structure": "a calculated one from the Open Quantum Materials Database"}, "ground_state": {"method": "r²SCAN", "program": "our DFT code", "energy_above_hull_meV_per_atom": 9, "magnetic_order": "none"}, "notes_on_the_results": {"notes": ["The remaining notes are on the crystal's structure and ground state.", "The crystal lies 9 meV per atom above another structure of this formula, one from OQMD in space group P6_3mc."]}, "run_times": {"this_property": ["Our DFT code, r²SCAN single point with Bader charges (16 atoms, 140 k-points): 27 s on 4 vCPUs (AMD EPYC)."]}}